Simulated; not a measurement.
{"material": "amorphous Sb₄₃Si₁₉Se₂₈Te₁₀", "family": "selector and phase-change alloys", "design": {"base": "Sb", "second": "Te", "second_percent": 10, "third": "Se", "third_percent": 28, "fourth": "Si", "fourth_percent": 19}, "nominal_atomic_percent": {"Sb": 43.0, "Se": 28.0, "Si": 19.0, "Te": 10.0}, "method": "One cell of this glass, which learned potentials quenched from the melt and DFT then relaxed. One cell's values scatter about the glass's. The melts were cooled under a load, which was chosen to bring six trial glasses near their measured densities. So fast a quench leaves more disorder than a real glass has, and the composition may really crystallise or unmix. VASP then calculated the cells in r²SCAN+rVV10 at one k-point, without spin. A cell counts as relaxed if no force is over 0.15 eV/Å. A learned potential proposes how the ions follow a strain or a field, and directions in which it slides are pinned. That can leave one cell's modulus a fifth too high. The moduli are Voigt's averages, an upper bound. Neighbours are counted within 0.4 Å of the sum of their covalent radii but not across four-membered rings, and their means are over the atoms. The mean bond length averages each kind of bond's median. The formation energy is from the elements' crystals and molecules, whose runs had their own cutoff and k-meshes, with no correction. The electrons' responses are plain r²SCAN's. The spectrum is of independent electrons on a finer mesh, with the empty bands raised by HSE06's shift. Tauc's line is fitted where α is 100,000 to 400,000 per cm. The index is at 1550 nm, from that spectrum alone. The index leaves out the defects' absorption, below the Tauc gap or under 0.25 eV in r²SCAN. A nearly gapless cell's index can be a fifth from the others'.", "check_against_measurements": {"summary": "Against measurements on chalcogenide films and glasses, this method's mean error, and its root-mean-square error in a change, were: density 3% low and 4% (32 cases, and 1 with no value); Young's modulus 14% low and 20% (32 cases); index 7% high and 11% (18 cases); dielectric constant κ 4% high and 24% (8 cases, and 2 with no value); Tauc gap 22% low and 29% (27 cases). Over amorphous materials of all sorts, they were 1% high and 2% for 50 bond lengths, and 1% high and 13% for 53 coordination numbers. Between like materials the Tauc gap did no better than predicting no change. There were too few cases to judge dielectric constant κ. No formation energy or thermal conductivity was compared.", "properties": {"density": {"bar": "met", "least_change_taken_as_resolved": "10%"}, "Young's modulus": {"bar": "missed, with an error in a change of 20%, against a bar of 13% and 44% for predicting no change", "least_change_taken_as_resolved": "22%"}, "refractive index": {"bar": "missed, with an error in a change of 11%, against a bar of 3.5% and 22% for predicting no change", "least_change_taken_as_resolved": "13%"}, "mean bond length": {"bar": "missed, with an error in a change of 2.7% among films, against a bar of 2% and 22% for predicting no change", "least_change_taken_as_resolved": "4%"}, "mean coordination number": {"bar": "missed, with an error in a change of 13% (15% among films), against a bar of 10% and 69% for predicting no change", "least_change_taken_as_resolved": "17%"}}, "failed": {"Tauc gap, between like materials": "an error in a change of 29%, against a bar of 9% and 24% for predicting no change"}}, "atoms_in_the_cell": {"Sb": 42, "Se": 28, "Si": 19, "Te": 10}, "density_g_per_cm3": 4.935, "youngs_modulus_gpa": 24.604, "mean_coordination": 2.848, "mean_bond_length_angstrom": 2.633, "formation_energy_ev_per_atom": -0.064, "refractive_index": 4.421, "tauc_gap_ev": 0.586, "bulk_modulus_gpa": 18.34, "shear_modulus_gpa": 9.638, "hse06_gap_between_levels_at_gamma_ev": 0.803, "failures": ["It gave no response to a field. Its Born charges missed their sum rule by over 0.1 e an atom, as a stalled run's can, and it is left out."], "structure_from_the_learned_potential": {"cubic_cell_side_angstrom": 14.481, "positions_angstrom": {"Sb": [[9.3, 2.306, 13.844], [7.293, 1.178, 1.107], [13.843, 13.75, 13.976], [13.968, 0.633, 7.171], [11.239, 10.219, 12.653], [2.415, 7.494, 4.037], [12.257, 4.84, 6.275], [6.701, 3.89, 1.877], [8.045, 13.332, 8.457], [0.167, 4.77, 9.027], [8.899, 11.83, 1.989], [8.214, 14.458, 4.535], [11.127, 10.921, 3.5], [10.873, 0.778, 1.828], [9.736, 14.208, 12.478], [5.782, 12.862, 10.4], [12.262, 0.406, 11.307], [10.193, 2.49, 6.08], [7.753, 3.188, 7.484], [1.92, 6.106, 10.884], [0.287, 12.791, 2.081], [14.458, 12.53, 5.963], [1.859, 0.487, 12.807], [2.79, 12.673, 5.229], [10.376, 13.745, 6.318], [2.621, 3.908, 2.837], [7.283, 5.612, 14.049], [8.418, 1.303, 9.85], [9.513, 11.929, 10.549], [4.804, 10.963, 8.413], [5.241, 1.327, 13.614], [11.697, 7.529, 2.544], [14.035, 11.044, 12.16], [0.039, 8.311, 10.275], [12.001, 4.779, 3.425], [10.935, 12.439, 14.467], [9.651, 3.129, 3.289], [9.473, 10.976, 5.866], [6.366, 0.849, 6.558], [1.193, 1.363, 3.087], [11.119, 2.047, 9.292], [12.277, 13.536, 3.734]], "Se": [[0.335, 4.84, 1.764], [13.603, 8.223, 4.343], [12.973, 1.624, 0.608], [9.883, 6.304, 14.108], [6.332, 12.129, 14.214], [13.905, 7.573, 13.962], [0.926, 0.517, 10.326], [7.417, 4.867, 5.243], [6.416, 8.729, 1.485], [6.853, 8.454, 6.148], [4.704, 0.698, 9.839], [9.248, 7.888, 3.412], [4.831, 6.581, 3.669], [0.773, 11.497, 8.272], [1.079, 4.599, 12.826], [3.182, 9.16, 9.59], [6.169, 6.631, 9.316], [14.1, 10.279, 1.685], [3.029, 7.089, 0.671], [9.633, 6.2, 7.658], [4.166, 4.018, 8.227], [7.885, 9.163, 12.587], [2.92, 9.141, 5.938], [8.863, 9.082, 9.327], [11.963, 9.149, 7.33], [3.378, 10.77, 1.575], [3.732, 14.404, 1.055], [4.383, 9.278, 12.757]], "Si": [[5.853, 6.396, 5.682], [10.742, 7.888, 8.765], [1.05, 6.09, 0.038], [4.082, 12.405, 0.117], [0.434, 9.646, 14.123], [1.934, 1.495, 7.111], [0.478, 7.113, 7.927], [2.018, 3.798, 7.486], [2.77, 7.786, 7.785], [9.62, 8.584, 14.07], [4.598, 6.203, 7.673], [2.766, 9.258, 14.423], [6.239, 9.83, 13.989], [13.143, 7.372, 6.404], [2.781, 12.502, 7.848], [8.664, 9.249, 1.661], [2.707, 0.157, 8.879], [7.779, 7.558, 8.003], [2.755, 0.766, 5.06]], "Te": [[4.285, 3.766, 0.142], [11.992, 7.071, 10.766], [6.982, 11.89, 4.766], [4.822, 2.015, 4.391], [13.459, 2.056, 4.786], [2.846, 12.363, 12.372], [11.764, 3.275, 11.724], [1.342, 5.102, 5.342], [7.381, 3.509, 12.116], [11.967, 12.307, 9.449]]}}, "structure_relaxed_by_dft": {"cubic_cell_side_angstrom": 14.539, "positions_angstrom": {"Sb": [[9.518, 2.292, 14.095], [7.412, 1.217, 1.226], [14.001, 13.725, 13.908], [14.038, 0.559, 7.088], [11.384, 10.31, 12.737], [2.143, 7.561, 4.0], [12.323, 4.79, 6.318], [6.814, 3.949, 1.932], [8.072, 13.44, 8.625], [0.032, 4.581, 8.98], [8.97, 11.928, 2.006], [8.472, 14.505, 4.773], [11.241, 11.014, 3.509], [11.125, 0.931, 1.865], [9.815, 14.295, 12.584], [5.576, 12.791, 10.569], [12.313, 0.376, 11.309], [10.17, 2.753, 6.284], [7.663, 3.419, 7.561], [1.731, 6.047, 10.808], [0.363, 12.828, 2.035], [14.538, 12.482, 5.915], [2.028, 0.374, 12.746], [2.834, 12.662, 5.212], [10.337, 13.528, 6.825], [2.668, 3.889, 2.833], [7.504, 5.611, 14.183], [8.37, 1.505, 9.827], [9.311, 12.016, 10.785], [4.677, 10.937, 8.499], [5.539, 1.361, 13.611], [11.649, 7.432, 2.567], [14.237, 11.195, 12.405], [14.225, 8.14, 10.349], [12.135, 4.705, 3.41], [11.049, 12.536, 0.011], [9.722, 3.202, 3.401], [9.517, 10.91, 5.857], [6.446, 0.972, 6.564], [1.254, 1.319, 2.978], [11.114, 2.299, 9.478], [12.529, 13.555, 3.628]], "Se": [[0.45, 5.013, 1.778], [13.528, 8.182, 4.432], [13.166, 2.041, 0.958], [10.103, 6.314, 14.445], [6.561, 12.042, 14.105], [14.098, 7.641, 13.941], [0.976, 0.547, 10.329], [7.2, 5.037, 5.223], [6.502, 8.745, 1.486], [6.527, 8.664, 6.055], [4.735, 0.606, 9.814], [9.285, 7.991, 3.527], [4.605, 6.74, 3.633], [0.707, 11.593, 8.343], [1.215, 4.589, 12.885], [2.987, 9.203, 9.633], [6.01, 6.809, 9.244], [14.445, 10.215, 1.847], [3.166, 7.129, 0.639], [9.373, 6.499, 7.317], [4.062, 4.094, 8.167], [8.124, 8.943, 12.689], [2.49, 9.18, 5.988], [8.686, 9.283, 9.219], [11.958, 9.243, 7.429], [3.543, 10.831, 1.46], [3.957, 14.398, 0.921], [4.559, 9.218, 12.707]], "Si": [[5.632, 6.545, 5.639], [10.509, 7.972, 8.666], [1.186, 6.151, 14.525], [4.328, 12.404, 0.007], [0.588, 9.681, 14.278], [1.948, 1.438, 7.049], [0.275, 7.015, 8.045], [1.939, 3.743, 7.41], [2.536, 7.806, 7.827], [9.833, 8.617, 14.275], [4.408, 6.314, 7.642], [2.94, 9.267, 14.404], [6.42, 9.722, 13.975], [13.023, 7.389, 6.498], [2.719, 12.547, 7.851], [8.739, 9.322, 1.718], [2.714, 0.161, 8.847], [7.562, 7.797, 7.878], [2.809, 0.703, 5.015]], "Te": [[4.469, 3.741, 0.08], [11.688, 6.791, 10.546], [7.072, 12.032, 4.797], [4.901, 1.926, 4.354], [13.725, 2.108, 4.765], [3.074, 12.326, 12.265], [11.962, 3.166, 12.037], [1.22, 4.971, 5.221], [7.713, 3.531, 12.215], [11.842, 12.172, 9.704]]}}, "run_times": ["melt and quench on a learned NEP in LAMMPS, and an anneal on PET-MAD-S 1.6, 6 runs (99 to 101 atoms): 1,061 to 1,288 s each on 4 vCPUs (AMD EPYC).", "r²SCAN+rVV10 relaxation in VASP, 6 runs (99 to 101 atoms): 579 to 1,479 s each on 16 vCPUs (AMD EPYC, Intel Xeon).", "r²SCAN response to a field in VASP, 4 runs (99 to 101 atoms): 3,644 to 6,607 s each on 16 vCPUs (AMD EPYC).", "r²SCAN+rVV10 elastic constants in VASP, 6 runs (99 to 101 atoms): 654 to 2,455 s each on 16 vCPUs (AMD EPYC, Intel Xeon).", "HSE06 levels in VASP, 4 runs (99 to 101 atoms): 135 to 248 s each on 16 vCPUs (AMD EPYC, Intel Xeon).", "r²SCAN optical spectrum in VASP, 4 runs (99 to 101 atoms): 626 to 1,082 s each on 16 vCPUs (AMD EPYC, Intel Xeon).", "r²SCAN+rVV10 force constants in VASP, 2 runs (101 atoms): 596 to 640 s each on 16 vCPUs (AMD EPYC, Intel Xeon)."]}